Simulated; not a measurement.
{"series": "Wet etching of Ge(SiH₃)F₂–SiH₃, with 3 further water molecules", "what_changes": "the etchant", "about": "These values are gathered from the members' own records, and the series may have further members that aren't given here. A pair of members is compared in the methods that have both. The methods disagree on it if two put it in opposite orders, each by more than any stated margin, and it's otherwise too close to tell if one is within that margin. Signs are counted likewise. A percentage is null where the mean size is within the margin. Agreement between methods doesn't show that they're right.", "quantities": [{"quantity": "the free-energy barrier at 25 °C, in kJ/mol, as the largest rise from the separate reactants, their complex or an intermediate", "methods_and_checks": ["Each cluster is a free molecule, whose name gives the bond that breaks after a dash, or as atoms 1 and 2 of its SMILES, and one step's rate isn't a film's etch rate. The functionals' values are def2-TZVPD single points by PySCF 2.15.1, in SMD water unless another continuum is named, on B3LYP-D4's structures, which a learned potential proposed, and with B3LYP-D4's vibrations. Any CCSD(T) is Psi4 1.11's DLPNO, with MP2's correction to the basis limit and ωB97M-V's solvation. The separate reactants are the cluster alone, and the etchant with its waters, each at 1 mol/L but for water, which is pure. Every method's barrier is along the path whose top is the lowest found by ωB97M-V, though it may start from a minimum beside that path, and every method's highest free energy is on that same path, which needn't be the lowest by the other methods. These calculations missed their check against measurements. ωB97M-V's barriers are 13 kJ/mol (17%) off on average for molecules in water, and order 49 of 53 clearly different pairs rightly, but its differences are about as far off as the measured ones are large. Against films' etch rates it's 27 kJ/mol (30%) off for Si, Ge and their compounds, and 44 (54%) too low for metals' oxides. It orders only 24 of 35 clear pairs of films rightly, and wrongly makes nitride faster than silica in dilute HF, and Ge slower than Si in H₂O₂.", {"for": ["OH⁻"], "about": "Water's own path also runs in such a bath, so a barrier above water's doesn't mean that this etchant slows the step."}, {"for": ["H₂O₂, as an oxidant", "HO₂⁻, as an oxidant", "peracetic acid, as an oxidant"], "about": "In our oxidations by peroxides, ωB97M-V is on average 14 kJ/mol (about 12% of the barrier) above CCSD(T) at 100 highest saddles whose O–O is over 1.7 Å, by up to 49, but on average level with it at 292 shorter ones. So a barrier with a long O–O is probably too high, and its choice between two mechanisms with unlike O–O lengths is unreliable."}, {"for": ["H₂O₂, as an oxidant", "HO₂⁻, as an oxidant", "peracetic acid, as an oxidant"], "about": "The products' complex is the lowest oxidised form that was found, which may lie further steps beyond the last saddle."}], "members": [{"member": "water", "note": "Direct.", "ωB97M-V": 161.0, "PBE0-D3(BJ)": 153.2, "r²SCAN-D4": 149.7, "LC-ωPBE-D3(BJ)": 170.6, "ωB97M-V in C-PCM": 172.1}, {"member": "OH⁻", "note": "Associative.", "ωB97M-V": 119.6, "PBE0-D3(BJ)": 108.6, "r²SCAN-D4": 109.5, "LC-ωPBE-D3(BJ)": 125.4, "ωB97M-V in C-PCM": 117.9}, {"member": "HF", "note": "Direct.", "ωB97M-V": 161.0, "PBE0-D3(BJ)": 164.2, "r²SCAN-D4": 151.1, "LC-ωPBE-D3(BJ)": 173.2, "ωB97M-V in C-PCM": 168.4}, {"member": "F⁻", "note": "Associative. Its record lists a doubt.", "ωB97M-V": 131.4, "PBE0-D3(BJ)": 136.6, "r²SCAN-D4": 124.8, "LC-ωPBE-D3(BJ)": 151.4, "ωB97M-V in C-PCM": 121.8}, {"member": "HF₂⁻", "note": "Associative. Its record lists a doubt.", "ωB97M-V": 151.1, "PBE0-D3(BJ)": 152.9, "r²SCAN-D4": 135.4, "LC-ωPBE-D3(BJ)": 171.6, "ωB97M-V in C-PCM": 153.4}, {"member": "H₂O₂, as an oxidant", "note": "Oxidation in several steps. Its record lists a doubt.", "ωB97M-V": 74.1, "PBE0-D3(BJ)": 72.1, "r²SCAN-D4": 49.5, "LC-ωPBE-D3(BJ)": 110.5, "ωB97M-V in C-PCM": 80.1}, {"member": "HO₂⁻, as an oxidant", "note": "Oxidation in several steps. Its record lists a doubt.", "ωB97M-V": 54.2, "PBE0-D3(BJ)": 57.7, "r²SCAN-D4": 56.7, "LC-ωPBE-D3(BJ)": 78.9, "ωB97M-V in C-PCM": 55.9}, {"member": "peracetic acid, as an oxidant", "note": "Oxidation in several steps.", "ωB97M-V": 63.4, "PBE0-D3(BJ)": 66.7, "r²SCAN-D4": 61.3, "LC-ωPBE-D3(BJ)": 94.9, "ωB97M-V in C-PCM": 74.1}], "agreement": {"margin": 4.0, "all methods": {"on_each_member's_sign": {"agree": 8, "disagree": 0}, "on_each_pair's_order": {"agree": 22, "disagree": 2, "too_close_to_tell": 4}}, "PBE0-D3(BJ) against ωB97M-V": {"on_each_member's_sign": {"agree": 8, "disagree": 0}, "on_each_pair's_order": {"agree": 26, "disagree": 0, "too_close_to_tell": 2}, "mean_difference": -0.475, "mean_absolute_difference_as_percent_of_the_mean_size": 4.1, "mean_absolute_difference_in_changes_between_members_as_percent_of_their_mean_size": 12.7}, "r²SCAN-D4 against ωB97M-V": {"on_each_member's_sign": {"agree": 8, "disagree": 0}, "on_each_pair's_order": {"agree": 25, "disagree": 2, "too_close_to_tell": 1}, "mean_difference": -9.73, "mean_absolute_difference_as_percent_of_the_mean_size": 9.0, "mean_absolute_difference_in_changes_between_members_as_percent_of_their_mean_size": 18.4}, "LC-ωPBE-D3(BJ) against ωB97M-V": {"on_each_member's_sign": {"agree": 8, "disagree": 0}, "on_each_pair's_order": {"agree": 25, "disagree": 0, "too_close_to_tell": 3}, "mean_difference": 20.1, "mean_absolute_difference_as_percent_of_the_mean_size": 17.5, "mean_absolute_difference_in_changes_between_members_as_percent_of_their_mean_size": 24.5}, "ωB97M-V in C-PCM against ωB97M-V": {"on_each_member's_sign": {"agree": 8, "disagree": 0}, "on_each_pair's_order": {"agree": 26, "disagree": 0, "too_close_to_tell": 2}, "mean_difference": 3.49, "mean_absolute_difference_as_percent_of_the_mean_size": 5.5, "mean_absolute_difference_in_changes_between_members_as_percent_of_their_mean_size": 15.4}}}, {"quantity": "the path's highest free energy above the separate reactants at 25 °C, in kJ/mol", "methods_and_checks": ["Each cluster is a free molecule, whose name gives the bond that breaks after a dash, or as atoms 1 and 2 of its SMILES, and one step's rate isn't a film's etch rate. The functionals' values are def2-TZVPD single points by PySCF 2.15.1, in SMD water unless another continuum is named, on B3LYP-D4's structures, which a learned potential proposed, and with B3LYP-D4's vibrations. Any CCSD(T) is Psi4 1.11's DLPNO, with MP2's correction to the basis limit and ωB97M-V's solvation. The separate reactants are the cluster alone, and the etchant with its waters, each at 1 mol/L but for water, which is pure. Every method's barrier is along the path whose top is the lowest found by ωB97M-V, though it may start from a minimum beside that path, and every method's highest free energy is on that same path, which needn't be the lowest by the other methods. These calculations missed their check against measurements. ωB97M-V's barriers are 13 kJ/mol (17%) off on average for molecules in water, and order 49 of 53 clearly different pairs rightly, but its differences are about as far off as the measured ones are large. Against films' etch rates it's 27 kJ/mol (30%) off for Si, Ge and their compounds, and 44 (54%) too low for metals' oxides. It orders only 24 of 35 clear pairs of films rightly, and wrongly makes nitride faster than silica in dilute HF, and Ge slower than Si in H₂O₂.", {"for": ["OH⁻"], "about": "Water's own path also runs in such a bath, so a barrier above water's doesn't mean that this etchant slows the step."}, {"for": ["H₂O₂, as an oxidant", "HO₂⁻, as an oxidant", "peracetic acid, as an oxidant"], "about": "In our oxidations by peroxides, ωB97M-V is on average 14 kJ/mol (about 12% of the barrier) above CCSD(T) at 100 highest saddles whose O–O is over 1.7 Å, by up to 49, but on average level with it at 292 shorter ones. So a barrier with a long O–O is probably too high, and its choice between two mechanisms with unlike O–O lengths is unreliable."}, {"for": ["H₂O₂, as an oxidant", "HO₂⁻, as an oxidant", "peracetic acid, as an oxidant"], "about": "The products' complex is the lowest oxidised form that was found, which may lie further steps beyond the last saddle."}], "members": [{"member": "water", "ωB97M-V": 161.0, "PBE0-D3(BJ)": 153.2, "r²SCAN-D4": 149.7, "LC-ωPBE-D3(BJ)": 170.6, "ωB97M-V in C-PCM": 172.1}, {"member": "OH⁻", "ωB97M-V": 74.4, "PBE0-D3(BJ)": 73.4, "r²SCAN-D4": 65.1, "LC-ωPBE-D3(BJ)": 86.6, "ωB97M-V in C-PCM": 71.8}, {"member": "HF", "ωB97M-V": 161.0, "PBE0-D3(BJ)": 164.2, "r²SCAN-D4": 151.1, "LC-ωPBE-D3(BJ)": 173.2, "ωB97M-V in C-PCM": 168.4}, {"member": "F⁻", "ωB97M-V": 131.4, "PBE0-D3(BJ)": 136.6, "r²SCAN-D4": 124.8, "LC-ωPBE-D3(BJ)": 151.4, "ωB97M-V in C-PCM": 121.6}, {"member": "HF₂⁻", "ωB97M-V": 151.1, "PBE0-D3(BJ)": 152.9, "r²SCAN-D4": 135.4, "LC-ωPBE-D3(BJ)": 171.6, "ωB97M-V in C-PCM": 153.4}, {"member": "H₂O₂, as an oxidant", "ωB97M-V": 74.1, "PBE0-D3(BJ)": 72.1, "r²SCAN-D4": 49.5, "LC-ωPBE-D3(BJ)": 110.5, "ωB97M-V in C-PCM": 80.1}, {"member": "HO₂⁻, as an oxidant", "ωB97M-V": 24.8, "PBE0-D3(BJ)": 32.6, "r²SCAN-D4": 25.7, "LC-ωPBE-D3(BJ)": 54.0, "ωB97M-V in C-PCM": 20.1}, {"member": "peracetic acid, as an oxidant", "ωB97M-V": 63.4, "PBE0-D3(BJ)": 66.7, "r²SCAN-D4": 61.3, "LC-ωPBE-D3(BJ)": 94.9, "ωB97M-V in C-PCM": 74.1}], "agreement": {"margin": 4.0, "all methods": {"on_each_member's_sign": {"agree": 8, "disagree": 0}, "on_each_pair's_order": {"agree": 22, "disagree": 3, "too_close_to_tell": 3}}, "PBE0-D3(BJ) against ωB97M-V": {"on_each_member's_sign": {"agree": 8, "disagree": 0}, "on_each_pair's_order": {"agree": 25, "disagree": 0, "too_close_to_tell": 3}, "mean_difference": 1.31, "mean_absolute_difference_as_percent_of_the_mean_size": 3.8, "mean_absolute_difference_in_changes_between_members_as_percent_of_their_mean_size": 9.2}, "r²SCAN-D4 against ωB97M-V": {"on_each_member's_sign": {"agree": 8, "disagree": 0}, "on_each_pair's_order": {"agree": 24, "disagree": 1, "too_close_to_tell": 3}, "mean_difference": -9.83, "mean_absolute_difference_as_percent_of_the_mean_size": 9.6, "mean_absolute_difference_in_changes_between_members_as_percent_of_their_mean_size": 15.1}, "LC-ωPBE-D3(BJ) against ωB97M-V": {"on_each_member's_sign": {"agree": 8, "disagree": 0}, "on_each_pair's_order": {"agree": 23, "disagree": 1, "too_close_to_tell": 4}, "mean_difference": 21.4, "mean_absolute_difference_as_percent_of_the_mean_size": 20.4, "mean_absolute_difference_in_changes_between_members_as_percent_of_their_mean_size": 19.4}, "ωB97M-V in C-PCM against ωB97M-V": {"on_each_member's_sign": {"agree": 8, "disagree": 0}, "on_each_pair's_order": {"agree": 25, "disagree": 0, "too_close_to_tell": 3}, "mean_difference": 2.55, "mean_absolute_difference_as_percent_of_the_mean_size": 6.5, "mean_absolute_difference_in_changes_between_members_as_percent_of_their_mean_size": 14.9}}}, {"quantity": "the free energy of the whole reaction with the neutral reagent, between separate molecules with no explicit water at 25 °C, in kJ/mol", "methods_and_checks": ["Each cluster is a free molecule, whose name gives the bond that breaks after a dash, or as atoms 1 and 2 of its SMILES, and one step's rate isn't a film's etch rate. The functionals' values are def2-TZVPD single points by PySCF 2.15.1, in SMD water unless another continuum is named, on B3LYP-D4's structures, which a learned potential proposed, and with B3LYP-D4's vibrations. Any CCSD(T) is Psi4 1.11's DLPNO, with MP2's correction to the basis limit and ωB97M-V's solvation. The separate reactants are the cluster alone, and the etchant with its waters, each at 1 mol/L but for water, which is pure.", "Against eight measured equilibria, ωB97M-V's net reactions are 28 kJ/mol (109%) too favourable for the four in which HF replaces a borate's OH, and 6 (47%) off on average for the rest.", {"for": ["HF"], "about": "Against the NBS tables (Wagman et al., J. Phys. Chem. Ref. Data 11, Suppl. 2, 1982), ωB97M-V in SMD hydrates a lone HF 14 kJ/mol (43%) too weakly, and a water 4 kJ/mol (16%) too strongly, which by itself makes the side with HF too high."}], "members": [{"member": "water", "ωB97M-V": -40.2, "PBE0-D3(BJ)": -25.7, "r²SCAN-D4": -38.2, "LC-ωPBE-D3(BJ)": -32.5, "CCSD(T)": -36.2, "ωB97M-V in C-PCM": -41.7}, {"member": "HF", "ωB97M-V": -58.6, "PBE0-D3(BJ)": -41.5, "r²SCAN-D4": -57.0, "LC-ωPBE-D3(BJ)": -49.4, "CCSD(T)": -50.5, "ωB97M-V in C-PCM": -57.6}, {"member": "H₂O₂, as an oxidant", "ωB97M-V": -449.4, "PBE0-D3(BJ)": -427.8, "r²SCAN-D4": -440.8, "LC-ωPBE-D3(BJ)": -443.6, "CCSD(T)": -458.8, "ωB97M-V in C-PCM": -450.9}, {"member": "peracetic acid, as an oxidant", "ωB97M-V": -452.8, "PBE0-D3(BJ)": -428.8, "r²SCAN-D4": -434.6, "LC-ωPBE-D3(BJ)": -447.9, "CCSD(T)": -459.4, "ωB97M-V in C-PCM": -452.3}], "agreement": {"margin": 4.0, "all methods": {"on_each_member's_sign": {"agree": 4, "disagree": 0}, "on_each_pair's_order": {"agree": 5, "disagree": 1}}, "PBE0-D3(BJ) against ωB97M-V": {"on_each_member's_sign": {"agree": 4, "disagree": 0}, "on_each_pair's_order": {"agree": 5, "disagree": 0, "too_close_to_tell": 1}, "mean_difference": 19.3, "mean_absolute_difference_as_percent_of_the_mean_size": 7.7, "mean_absolute_difference_in_changes_between_members_as_percent_of_their_mean_size": 2.0}, "r²SCAN-D4 against ωB97M-V": {"on_each_member's_sign": {"agree": 4, "disagree": 0}, "on_each_pair's_order": {"agree": 5, "disagree": 0, "too_close_to_tell": 1}, "mean_difference": 7.6, "mean_absolute_difference_as_percent_of_the_mean_size": 3.0, "mean_absolute_difference_in_changes_between_members_as_percent_of_their_mean_size": 3.5}, "LC-ωPBE-D3(BJ) against ωB97M-V": {"on_each_member's_sign": {"agree": 4, "disagree": 0}, "on_each_pair's_order": {"agree": 5, "disagree": 0, "too_close_to_tell": 1}, "mean_difference": 6.9, "mean_absolute_difference_as_percent_of_the_mean_size": 2.8, "mean_absolute_difference_in_changes_between_members_as_percent_of_their_mean_size": 0.9}, "CCSD(T) against ωB97M-V": {"on_each_member's_sign": {"agree": 4, "disagree": 0}, "on_each_pair's_order": {"agree": 5, "disagree": 0, "too_close_to_tell": 1}, "mean_difference": -0.975, "mean_absolute_difference_as_percent_of_the_mean_size": 2.8, "mean_absolute_difference_in_changes_between_members_as_percent_of_their_mean_size": 3.9}, "ωB97M-V in C-PCM against ωB97M-V": {"on_each_member's_sign": {"agree": 4, "disagree": 0}, "on_each_pair's_order": {"agree": 5, "disagree": 0, "too_close_to_tell": 1}, "mean_difference": -0.375, "mean_absolute_difference_as_percent_of_the_mean_size": 0.4, "mean_absolute_difference_in_changes_between_members_as_percent_of_their_mean_size": 0.6}}}]}